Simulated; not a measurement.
{"formula": "Rh2Cu", "space_group": "P-3m1", "property": "optical response and colour of a metal", "method": {"name": "r²SCAN", "program": "dft", "known_error": "In our tests on 21 metals, its reflectance near 633 nm missed the measured one by 4 percentage points in the median, but by 19 to 28 in copper, TiN and AuAl₂, and in an earlier test by 38 in VN."}, "notes": ["The spectrum is that of independent particles, without local fields or spin–orbit coupling. The free electrons' damping isn't calculated, but taken as 0.1 eV. The transitions between bands are smeared by 0.1 eV, and their lifetimes, which would smooth peaks and dips, are left out.", "A reflectance is a flat surface's at normal incidence, and the colour is that of its mirror reflection in daylight. They and ε are means over polarisations. The film is free-standing and has that mean ε, and the sunlight is AM1.5G. The sphere is far smaller than the wavelength, and a value for a range is a mean over photon energy. The dip is the lowest clear local minimum from 390 to 750 nm, and its place is only rough.", "r²SCAN puts the filled d bands of Cu too high, so any transitions from them begin too low, in a true metal by some tenths of an eV.", "The lowest plasmon is taken as the first energy at which ε₁ rises through zero with an ε₂ under 2, or under 5 if that zero is sharp. The strongest peak of energy loss can lie far higher. Over 8 eV ε₁ often grazes zero, so the plasmon can be many eV wide, and another zero could have counted. Its energy hasn't been tested against measurement."], "structure": {"cell": {"a": 2.664, "c": 6.412}, "sites": [["Rh", "2d", "1/3", "2/3", 0.3306], ["Cu", "1a", 0, 0, 0]], "relaxed_in": "r²SCAN", "starting_structure": "a calculated one from the Alexandria database"}, "values": {"unscreened_plasma_energy_of_free_electrons_eV": 7.15, "least_unscreened_plasma_energy_over_polarisations_eV": 6.37, "polarisation_of_plasmon_and_onset": "across c", "lowest_plasmon_eV": 22.32, "interband_onset_eV": null, "reflectance_percent": {"450 nm": 69, "550 nm": 74, "633 nm": 77, "650 nm": 77}, "permittivity_at_633_nm": {"ε1": -24, "ε2": 24}, "dip_in_reflectance": {"wavelength_nm": 430, "reflectance_percent": 69}, "interband_ε2": {"0.5 eV": 169, "0.75 eV": 124, "1 eV": 70, "1.25 eV": 43, "1.5 eV": 35, "2 eV": 23, "3 eV": 15, "5 eV": 4.3}, "plasmonic_quality_−ε1/ε2_at_633_nm": 0.97, "colour_CIELAB": {"L*": 89, "a*": 0, "b*": 4, "C*": 4}, "sunlight_absorbed_by_an_opaque_piece_percent": 21, "daylight_through_a_10_nm_film_percent": 15, "width_of_hyperbolic_range_eV": 0.0, "absorption_of_a_small_sphere_in_water_um2_per_um3": {"400 to 700 nm": 9.8, "700 to 1350 nm": 1.9}, "mean_interband_ε2_from_800_to_2500_nm": 82}, "ground_state": {"method": "r²SCAN", "program": "dft", "energy_above_hull_meV_per_atom": 48, "magnetic_order": "none"}, "notes_on_the_results": {"notes": ["The free electrons' plasma energy is 7.15 eV (7.5 across c and 6.4 along c). The plasmon is given for light polarised across c, where the crystal conducts best. That polarisation's ε₁ first rises through zero at 9.47 eV, but with an ε₂ of 2.1 that is too damped to count as a plasmon. With such a loss a zero counts only if its width is under a fifth of its energy, and this one's width is 8.12 eV. The lowest zero that is sharp, or has little loss, is the plasmon at 22.32 eV.", "For light polarised across c, the ε₂ of the transitions between bands is already over 1 at 0.3 eV, the lowest energy that is looked at, so no onset is given. A clear window, in which it stays under 1 just above the plasmon, is looked for only where the plasmon lies under 5 eV.", "At 633 nm, depending on the polarisation, it reflects 79% across c and 73% along c, a contrast of 5 points by the unrounded values.", "The absorption of a small sphere of it in water has no strong, clear peak between 0.5 and 5 eV, but rises to 117 μm² per μm³ by 5 eV. The sphere's plasmon needs ε₁ near −3.5 and a small ε₂."]}, "run_times": {"this_property": ["r²SCAN single point with independent-particle optics (3 atoms, 1,792 k-points, 52 bands, k·p interpolation between the k-points): 48 s on 4 vCPUs (AMD EPYC)."]}}